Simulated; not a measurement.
{"conductor": "Au (fcc)", "boundary": "Σ11 (441)/(-2-25)[1-10] asymmetric tilt boundary", "disorientation_deg": 50.5, "series": ["The resistance of grain boundaries in Au (fcc): the misorientation of the (113) twin, on other planes through [1-10]", "The resistance of the Σ11 (441)/(-2-25)[1-10] asymmetric tilt boundary in cubic conductors"], "method": "Landauer transmission at zero bias between two semi-infinite perfect crystals, from plane-wave PAW DFT in our DFT code, in r²SCAN, PBEsol, LAK (the meta-GGA of Lebeda, Aschebrock and Kümmel) and PBEsol+SOC (with spin–orbit coupling), all on one structure. The junction's potential comes from a slab of 157 atoms, with about 15 Å or more of each crystal, k-points that span 38 Å or more, a Gaussian smearing of 0.1 eV and no search for lower electronic states. Each crystal's potential comes from a bulk run of its own. The plane waves fade out smoothly around 420 eV in r²SCAN, 330 eV in PBEsol, 570 eV in LAK and 330 eV in PBEsol+SOC. The conductance per area, G, is averaged over the electrons' energies at 300 K, with the atoms at rest, and is summed over 461 inequivalent k-points in r²SCAN, which the program refined. With G₁ and G₂ the perfect crystals' ballistic conductances, the specific resistance is 1/G − (1/G₁ + 1/G₂)/2, a formula that takes the arriving electrons' directions to be randomised. 1 fΩ m² is 10⁻¹⁵ Ω m². In r²SCAN, PBEsol, LAK and PBEsol+SOC we left out the program's second self-consistent run, at 300 K and on refined k-points.", "structure_found_by": "The clean boundary is flat, ordered and at 0 K. 2,600 trials on interatomic potentials, ranked by the learned potential PET-MAD, proposed its forms. r²SCAN relaxed the best in a periodic bicrystal, whose boundaries are about 14 Å apart, and this is the lowest that ended soundly, or the simplest that ties with it. It was then set between two perfect crystals at r²SCAN's lattice, which were held at the offset of that bicrystal's grains, and r²SCAN relaxed the 26 Å between them again, in a slab with about 7 Å or more of each.", "tests": "On 15 ordered grain boundaries in 11 conductors, 25 Å of each crystal in the slab changed the resistance by at most 0.5%. Relaxing a region about 10 Å thicker around each of those boundaries changed its resistance by at most 2%. As a second code, SIESTA with TBtrans repeated 200 of our smaller ordered boundaries in PBEsol, on the same structures and by the same formula. Of those, 95 had a guest, and 183 were drawn at random. It gave no result on 2 more. Our DFT code's whole resistance differed from SIESTA's by a median 1.3%, and by at most 20%.", "lab_check": "This method missed its lab check. As a share of what measured polycrystals show for each boundary crossed, which is itself uncertain by up to twofold, the median resistance of clean coincidence boundaries was about 90% in Al, 20% in Cu and 20% in Ni. Against less certain measurements it was about 50% in Au and 80% in Mo. Aluminium's coherent twin resisted 9 times as much as in its one measurement, in each of two programs. Earlier studies by this method missed too, as real boundaries in bulk metals resisted more than the calculated ones.", "doubts": ["Some of these results are doubtful; see the notes after them."], "results": {"r²SCAN": {"specific_resistance_fOhm_m2": 0.195, "conductance_per_fOhm_m2": 0.7538, "perfect_crystal's_ballistic_conductance_per_fOhm_m2": {"lower grain": 0.895, "upper grain": 0.873}, "percent_of_channels_reflected": {"lower grain": 15.7, "upper grain": 13.7}, "percent_that_must_reflect_for_want_of_a_channel_at_the_same_wavevector_of_this_cell": {"lower grain": 4.0, "upper grain": 2.0}, "program's_estimate_of_the_k_sum's_error_in_the_conductance_percent": 0.4}, "PBEsol": {"specific_resistance_fOhm_m2": 0.207, "conductance_per_fOhm_m2": 0.7456, "perfect_crystal's_ballistic_conductance_per_fOhm_m2": {"lower grain": 0.891, "upper grain": 0.873}, "percent_of_channels_reflected": {"lower grain": 16.4, "upper grain": 14.6}, "percent_that_must_reflect_for_want_of_a_channel_at_the_same_wavevector_of_this_cell": {"lower grain": 4.0, "upper grain": 2.0}, "program's_estimate_of_the_k_sum's_error_in_the_conductance_percent": 0.4}, "LAK": {"specific_resistance_fOhm_m2": 0.184, "conductance_per_fOhm_m2": 0.7613, "perfect_crystal's_ballistic_conductance_per_fOhm_m2": {"lower grain": 0.898, "upper grain": 0.873}, "percent_of_channels_reflected": {"lower grain": 15.2, "upper grain": 12.8}, "percent_that_must_reflect_for_want_of_a_channel_at_the_same_wavevector_of_this_cell": {"lower grain": 4.0, "upper grain": 2.0}, "program's_estimate_of_the_k_sum's_error_in_the_conductance_percent": 0.4}, "PBEsol+SOC": {"specific_resistance_fOhm_m2": 0.227, "conductance_per_fOhm_m2": 0.7348, "perfect_crystal's_ballistic_conductance_per_fOhm_m2": {"lower grain": 0.89, "upper grain": 0.873}, "percent_of_channels_reflected": {"lower grain": 17.4, "upper grain": 15.9}, "percent_that_must_reflect_for_want_of_a_channel_at_the_same_wavevector_of_this_cell": {"lower grain": 4.0, "upper grain": 2.0}, "program's_estimate_of_the_k_sum's_error_in_the_conductance_percent": 0.6}}, "range_across_methods_as_percent_of_their_mean": 21.0, "resistivity_that_one_such_boundary_across_a_line_every_10_nm_would_add_uOhm_cm": {"r²SCAN": 1.95, "PBEsol": 2.07, "LAK": 1.84, "PBEsol+SOC": 2.27}, "copper_calculated_likewise": {"boundary": "Σ11 (441)/(-2-25)[1-10] asymmetric tilt boundary", "specific_resistance_fOhm_m2": {"r²SCAN": 0.163, "PBEsol": 0.16, "LAK": 0.169}, "this_boundary's_over_that": {"r²SCAN": 1.2, "PBEsol": 1.3, "LAK": 1.1}}, "the_boundary": {"about": "In r²SCAN, for the clean boundary in the periodic bicrystal. A bond joins atoms within 3.52 Å. An atom is disturbed if its neighbours lie, as a root mean square, over a tenth of the shortest bond from their places in either grain. The grains are distorted even in their middles, so the bicrystal's two boundaries interact. ", "lattice_constants_A": [4.124, 4.124, 4.124], "energy_J_m2": 0.321, "excess_volume_A3_per_A2": 0.24, "repeat's_area_A2": 48.9, "the_boundary's_plane_is": "no mirror or glide plane", "disturbed_atoms_per_nm2": 28.7, "net_bonds_missing_per_nm2": 12.3, "shortest_distances_A": {"bicrystal": {"Au–Au": 2.71}, "bulk": {"Au–Au": 2.92}}}, "its_electrons": {"method": "r²SCAN", "percent_reflected_at_0.15_eV_below_the_Fermi_level_at_it_and_0.15_eV_above": [14, 15, 16], "least_and_most_Bader_charge_e": {"between_the_crystals": {"Au": [-0.02, 0.01]}, "in_the_lower_crystal": {"Au": 0.0}}}, "structure": {"repeat_in_the_plane_A": [[2.9164, 0.0, 0.0], [0.0, 16.7537, 0.0]], "lower_crystal": {"fills_the_heights_below_A": 0.876, "vectors_A": [[-2.9164, 0.0, 0.0], [0.0, -16.7537, 0.0], [1.4582, 6.3461, 0.359]], "atoms_A": [["Au", 0.0, 16.754, 7.159]]}, "atoms_between_A": [["Au", 1.458, 9.388, 1.053], ["Au", 0.0, 15.748, 1.409], ["Au", 1.458, 5.33, 1.768], ["Au", 0.0, 11.672, 2.123], ["Au", 1.458, 1.285, 2.488], ["Au", 0.0, 7.606, 2.855], ["Au", 1.458, 13.972, 3.19], ["Au", 0.0, 3.567, 3.577], ["Au", 1.458, 9.885, 3.92], ["Au", 0.0, 16.273, 4.274], ["Au", 1.458, 5.833, 4.653], ["Au", 0.0, 12.179, 4.97], ["Au", 1.458, 1.806, 5.36], ["Au", 0.0, 8.104, 5.73], ["Au", 1.458, 14.484, 6.028], ["Au", 0.0, 4.077, 6.476], ["Au", 1.458, 10.398, 6.777], ["Au", 0.0, 0.057, 7.15], ["Au", 1.458, 6.321, 7.542], ["Au", 0.0, 12.669, 7.819], ["Au", 1.458, 2.345, 8.264], ["Au", 0.0, 8.642, 8.576], ["Au", 1.458, 14.975, 8.817], ["Au", 0.0, 4.525, 9.425], ["Au", 1.458, 10.919, 9.672], ["Au", 0.0, 0.653, 10.022], ["Au", 1.458, 6.886, 10.359], ["Au", 0.0, 13.154, 10.722], ["Au", 0.0, 9.172, 11.437], ["Au", 1.458, 2.809, 11.442], ["Au", 1.458, 15.406, 11.536], ["Au", 0.0, 5.191, 12.212], ["Au", 1.458, 11.595, 12.624], ["Au", 0.0, 0.716, 12.932], ["Au", 1.458, 7.362, 13.308], ["Au", 0.0, 3.286, 14.16], ["Au", 0.0, 9.609, 14.192], ["Au", 1.458, 15.213, 14.231], ["Au", 0.0, 12.864, 14.813], ["Au", 0.0, 5.951, 15.321], ["Au", 1.458, 1.137, 15.43], ["Au", 1.458, 10.834, 16.24], ["Au", 1.458, 3.791, 16.633], ["Au", 0.0, 15.67, 16.618], ["Au", 0.0, 8.436, 16.835], ["Au", 1.458, 13.395, 17.48], ["Au", 1.458, 6.296, 17.979], ["Au", 0.0, 1.555, 17.886], ["Au", 0.0, 11.138, 18.647], ["Au", 1.458, 16.006, 19.034], ["Au", 0.0, 4.091, 19.187], ["Au", 1.458, 8.81, 19.47], ["Au", 0.0, 13.702, 20.016], ["Au", 1.458, 1.821, 20.368], ["Au", 0.0, 6.589, 20.576], ["Au", 1.458, 11.388, 21.091], ["Au", 0.0, 16.263, 21.49], ["Au", 1.458, 4.345, 21.73], ["Au", 0.0, 9.093, 22.047], ["Au", 1.458, 13.947, 22.514], ["Au", 0.0, 2.062, 22.862], ["Au", 1.458, 6.85, 23.142], ["Au", 0.0, 11.646, 23.573], ["Au", 1.458, 16.507, 23.961], ["Au", 0.0, 4.589, 24.261], ["Au", 1.458, 9.364, 24.596], ["Au", 0.0, 14.198, 25.005], ["Au", 1.458, 2.3, 25.356], ["Au", 0.0, 7.102, 25.689], ["Au", 1.458, 11.904, 26.075], ["Au", 0.0, -0.002, 26.444], ["Au", 1.458, 4.824, 26.786], ["Au", 0.0, 9.625, 27.132]], "upper_crystal": {"fills_the_heights_above_A": 27.321, "vectors_A": [[2.9164, 0.0, 0.0], [0.0, 16.7537, 0.0], [-1.4582, 4.823, 0.359]], "atoms_A": [["Au", 1.458, 11.412, 21.039]]}}, "notes_on_the_results": {"doubts": ["A lower candidate was set aside, since its grains had distorted to their middles or its relaxation hadn't ended.", "The bicrystal in which it was searched was distorted even in its grains' middles, so thicker grains may have another form."]}, "run_times": ["r²SCAN relaxation between two leads, in our DFT code (112 atoms): 557 s on 32 vCPUs (AMD EPYC).", "r²SCAN transmission in our DFT code (157 atoms): 3,060 s on 32 vCPUs (Intel Xeon).", "PBEsol transmission in our DFT code (157 atoms): 1,379 s on 32 vCPUs (AMD EPYC).", "LAK transmission in our DFT code (157 atoms): 4,637 s on 32 vCPUs (Intel Xeon).", "PBEsol+SOC transmission in our DFT code (157 atoms): 520 s on one H100."]}